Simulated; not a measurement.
{"formula": "La2Pt3Al4Si", "space_group": "P-4m2", "property": "relaxed structure and formation energy", "method": {"name": "r²SCAN", "program": "dft", "known_error": "On alloys and other crystals with few anions or none in our tests, it missed measured formation enthalpies by 0.05 eV per atom and volumes by 1.5% on average. Its competing phases and elements may have used any of our builds. Put on one zero, their energies agreed within 0.13 meV per atom in nine of ten, but about one magnetic run in fifty ended in another state."}, "notes": ["A learned potential took the relaxation's first steps, and DFT finished it. No distortion of lower symmetry was looked for, except any that an order of spins or orbitals brings, so the crystal may be unstable against one.", "The values with spin–orbit coupling rest on a further run, with no atom moved. All the others leave it out.", "The hull is built from a list of measured and predicted phases of these elements, in the same method. Most of those were relaxed by a learned potential and then loosely by DFT, which in a few left the potential's cell as it was.", "In our tests the cohesive energies of 22 transition metals missed by 0.4 eV per atom on average, and a compound carries its elements' errors in proportion.", "The states at the Fermi level are averaged over about 0.1 eV.", "A label such as Pt1 counts that element's sites, in the structure's order.", "The formation energy is relative to double hcp La, fcc Pt, fcc Al and diamond Si.", "Our list of phases has no other structure of this formula, so none was compared."], "structure": {"cell": {"a": 4.347, "c": 10.321}, "sites": [["La", "2g", 0, 0.5, 0.2461], ["Pt", "1a", 0, 0, 0], ["Pt", "2g", 0, 0.5, 0.6281], ["Al", "1c", 0.5, 0.5, 0.5], ["Al", "1d", 0, 0, 0.5], ["Al", "2g", 0, 0.5, 0.8683], ["Si", "1b", 0.5, 0.5, 0]], "relaxed_in": "r²SCAN", "before_relaxation": {"source": "a calculated one from the Alexandria database", "space_group": "P-4m2", "cell": {"a": 4.356, "c": 10.364}, "sites": [["La", "2g", 0, 0.5, 0.2466], ["Pt", "1a", 0, 0, 0], ["Pt", "2g", 0, 0.5, 0.6285], ["Al", "1c", 0.5, 0.5, 0.5], ["Al", "1d", 0, 0, 0.5], ["Al", "2g", 0, 0.5, 0.8679], ["Si", "1b", 0.5, 0.5, 0]]}}, "values": {"formation_energy_eV_per_atom": -1.05, "energy_above_hull_meV_per_atom": 74, "cohesive_energy_eV_per_atom": 5.44, "band_gap_eV": 0.0, "states_at_fermi_level_per_eV_per_atom": 0.54, "unenhanced_sommerfeld_coefficient_mJ_per_K2_per_mol_of_atoms": 1.28, "density_g_per_cm3": 8.51, "volume_Å3_per_atom": 19.5, "magnetic_order": "none", "formation_energy_with_spin_orbit_eV_per_atom": -1.042, "band_gap_with_spin_orbit_eV": 0.0, "states_at_fermi_level_with_spin_orbit_per_eV_per_atom": 0.54, "dimensions_of_bonding": 3, "is_polar": false, "nearest_neighbours_Å": {"Pt–Al": 2.48, "Al–Si": 2.56, "La–Al": 3.29}, "neighbours": {"La": "8 Al (4 at 3.29 and 4 at 3.40 Å), 6 Pt at 3.34 Å and 2 Si at 3.34 Å", "Pt1": "4 Al at 2.56 Å, 4 Si at 3.07 Å and 4 La at 3.34 Å", "Pt2": "5 Al (1 at 2.48 and 4 at 2.54 Å) and 4 La at 3.34 Å", "Al1 and Al2": "4 Pt at 2.54 Å, 4 Al at 3.07 Å and 4 La at 3.40 Å", "Al3": "3 Pt (1 at 2.48 and 2 at 2.56 Å), 2 Si at 2.56 Å and 4 La at 3.29 Å", "Si": "4 Al at 2.56 Å, 4 Pt at 3.07 Å and 4 La at 3.34 Å [distorted cuboctahedron]"}, "lowest_mixture_of_other_formulas": [{"formula": "LaPt3Al5", "space_group": "Pnma", "share_of_atoms": 0.45, "formation_energy_eV_per_atom": -1.117, "structure_is_by_analogy": true}, {"formula": "La3Pt4Al4", "space_group": "Immm", "share_of_atoms": 0.275, "formation_energy_eV_per_atom": -1.185, "structure_is_from": "Alexandria"}, {"formula": "La2PtSi3", "space_group": "P6/mmm", "share_of_atoms": 0.15, "formation_energy_eV_per_atom": -1.102, "structure_is_from": "our own calculations"}, {"formula": "LaPtAl2Si", "space_group": "I4mm", "share_of_atoms": 0.125, "formation_energy_eV_per_atom": -1.035, "structure_is_from": "OQMD"}], "energy_above_that_mixture_meV_per_atom": 74}, "notes_on_the_results": {"notes": ["No lower state came from starting with parallel or opposed spins."]}, "run_times": {"relaxation_and_ground_state": ["The learned potential PET-MAD, first guess at the structure, which DFT may not use (10 atoms): 13 s on 4 vCPUs (AMD EPYC).", "r²SCAN single point, 8 runs (10 atoms): from 11 s (196 k-points, light settings) to 29 s (192 k-points, spin-polarised, light settings) on 4 vCPUs (AMD EPYC), summing to 2.8 min.", "r²SCAN single point, 4 runs (20 atoms, spin-polarised, light settings): from 13 s (98 k-points) to 23 s (96 k-points) on 16 vCPUs (AMD EPYC), summing to 69 s.", "r²SCAN relaxation (10 atoms, 196 k-points, 5 steps): 24 s on 4 vCPUs (AMD EPYC).", "r²SCAN relaxation (10 atoms, 432 k-points, 5 steps): 15 s on 16 vCPUs (AMD EPYC).", "r²SCAN single point with band energies (10 atoms, 256 k-points, bands at 115 k-points): 13 s on 16 vCPUs (AMD EPYC).", "r²SCAN single point with density of states (10 atoms, 147 k-points, 1,176-point k-mesh for the density of states): 8 s on 16 vCPUs (AMD EPYC).", "r²SCAN+SOC single point with density of states (10 atoms, 147 k-points, 1,176-point k-mesh for the density of states): 31 s on 16 vCPUs (AMD EPYC).", "Together these used 50 vCPU-minutes."]}}